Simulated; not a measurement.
{"formula": "NaFePO4", "space_group": "Pnma", "property": "relaxed structure and formation energy", "method": {"name": "r²SCAN+U (U = 2.5 eV on Fe)", "program": "dft", "known_error": "On oxides and halides with a U in our tests, it missed measured formation enthalpies by 0.03 eV per atom and volumes by 1% on average. Its competing phases and elements may have used any of our builds. Put on one zero, their energies agreed within 0.13 meV per atom in nine of ten, but about one magnetic run in fifty ended in another state."}, "notes": ["A learned potential took the relaxation's first steps, and DFT finished it. No distortion of lower symmetry was looked for, except any that an order of spins or orbitals brings, so the crystal may be unstable against one.", "The hull is built from a list of measured and predicted phases of these elements, in the same method. Most of those were relaxed by a learned potential and then loosely by DFT, which in a few left the potential's cell as it was.", "The energies of the metals with a U, and of O₂, F₂ and Cl₂, each have a shift that is fitted to measured formation enthalpies.", "A label such as O1 counts that element's sites, in the structure's order.", "The formation energy is relative to bcc Na, Fe's fitted energy, black P (measured enthalpies usually start from red P or else from white P, which lies higher) and O₂'s fitted energy.", "A real form can lie above another if it is made at high pressure or temperature. DFT can also misrank two forms, as r²SCAN puts rutile above anatase, and hcp Co above bcc.", "In our tests on oxides, the gap in r²SCAN with a U missed measured ones by 0.5 eV on average, and was about as often too wide as too narrow.", "r²SCAN+U can choose the wrong magnetic order, or give one to a crystal that really has none."], "caution": "Some of these results are doubtful; see the notes after them.", "structure": {"cell": {"a": 10.4, "b": 6.209, "c": 4.966}, "sites": [["Na", "4a", 0, 0, 0], ["Fe", "4c", 0.2143, 0.25, 0.4819], ["P", "4c", 0.3928, 0.25, 0.94], ["O", "4c", 0.0322, 0.25, 0.6647], ["O", "4c", 0.3889, 0.25, 0.2475], ["O", "8d", 0.1777, 0.5531, 0.3129]], "relaxed_in": "r²SCAN+U (U = 2.5 eV on Fe)", "before_relaxation": {"source": "a measured one from the Crystallography Open Database", "space_group": "Pnma", "cell": {"a": 10.406, "b": 6.219, "c": 4.947}, "sites": [["Na", "4a", 0, 0, 0], ["Fe", "4c", 0.213, 0.25, 0.4863], ["P", "4c", 0.3917, 0.25, 0.9426], ["O", "4c", 0.0315, 0.25, 0.6611], ["O", "4c", 0.386, 0.25, 0.2524], ["O", "8d", 0.1755, 0.5554, 0.3118]]}}, "values": {"formation_energy_eV_per_atom": -2.304, "energy_above_hull_meV_per_atom": 7, "band_gap_eV": 3.25, "gap_is_direct": false, "least_direct_gap_eV": 3.29, "density_g_per_cm3": 3.6, "volume_Å3_per_atom": 11.45, "magnetic_order": "antiferromagnetic", "kind_of_order_is_decided_in_this_method": true, "net_moment_μB_per_formula_unit": 0.0, "dimensions_of_bonding": 3, "is_polar": false, "nearest_neighbours_Å": {"P–O": 1.53, "Fe–O": 2.09, "Na–O": 2.3}, "neighbours": {"Na": "6 O (2 at 2.30, 2 at 2.31 and 2 at 2.44 Å)", "Fe": "6 O at 2.09 to 2.34 Å", "P": "4 O (1 at 1.53, 1 at 1.54 and 2 at 1.56 Å)", "O1": "1 P at 1.54 Å, 1 Fe at 2.10 Å and 2 Na at 2.30 Å", "O2": "1 P at 1.53 Å, 1 Fe at 2.16 Å and 2 Na at 2.31 Å", "O3": "1 P at 1.56 Å, 2 Fe at 2.09 and 2.34 Å and 1 Na at 2.44 Å"}, "shortest_distances_of_other_pairs_Å": {"Na–Na": 3.1, "Na–Fe": 3.35}, "lowest_mixture_of_other_formulas": [{"formula": "Na2Fe3(PO4)3", "space_group": "C2/c", "share_of_atoms": 0.816, "formation_energy_eV_per_atom": -2.296, "structure_is_from": "the Materials Project"}, {"formula": "Na3PO4", "space_group": "P-42_1c", "share_of_atoms": 0.163, "formation_energy_eV_per_atom": -2.445, "structure_is_from": "the Materials Project"}, {"formula": "Fe", "share_of_atoms": 0.02}], "energy_above_that_mixture_meV_per_atom": -31}, "measured": ["Measured at 296 K: a = 10.406 Å, b = 6.219 Å and c = 4.947 Å (Moreau et al., Chemistry of Materials, 2010; COD 4000894). The relaxed volume is 0.2% larger. In the measured cell, the relaxed fractional coordinates put every atom within 0.04 Å of its measured place.", "Measured: density 3.66 g/cm³ (maricite, measured specific gravity, natural mineral).", "Measured: density 3.66 g/cm³ (maricite).", "Measured: volume 11.12 Å³/atom (diffraction).", "Measured: volume 11.43 Å³/atom (296 K, diffraction)."], "notes_on_the_results": {"notes": ["Through its 6 O, Na shares edges with 2 Na, 2 Fe and 2 P, and corners with 4 Fe and 2 P. Through its 6 O, Fe shares edges with 2 Na and 1 P, and corners with 4 Na, 4 Fe (Fe–O–Fe 132°) and 4 P. Through its 4 O, P shares edges with 2 Na and 1 Fe, and corners with 2 Na and 4 Fe.", "The crystal lies 7 meV per atom above another structure of this formula, a measured one (COD 4001804) in space group Pnma too but with its atoms arranged differently. That structure has a formation energy of −2.311 eV per atom and 11.1 Å³ per atom, and is listed with 28 atoms in its primitive cell. On its own mesh of k-points, that structure's gap is 3.5 eV in r²SCAN+U (a full calculation may find another magnetic order, and a gap that differs by about 1 eV).", "The lowest calculated mixture of competing phases rests on the fitted energy of Fe, with which that metal's compounds are usually off by 0.1 eV for each of its atoms, and seldom by over 0.3. Alloys and other metal-rich compounds of Fe are left out in r²SCAN+U, and one of them might lower the mixture.", "Occupations of the d shells' natural orbitals, out of 1 for each spin, with U = 2.5 eV on Fe: Fe, majority 1.00 × 4, 0.99 and minority 0.99, 0.10, 0.07, 0.04, 0.03.", "The electrons with a U may settle in several states, and this is the lowest that a search found in this cell.", "The band gap is indirect, from the zone-boundary point k = (0, 0, 0.5) to Γ. The least direct gap lies at Γ. Here k is in the reciprocal axes of the conventional cell."]}, "run_times": {"relaxation_and_ground_state": ["The learned potential PET-OMat, first guess at the structure, which DFT may not use (28 atoms): 8 s on 4 vCPUs (Intel Xeon).", "r²SCAN+U single point, 10 runs (28 atoms): from 15 s (36 k-points, light settings) to 46 s (36 k-points, spin-polarised, light settings) on 4 vCPUs (AMD EPYC), summing to 5.0 min.", "r²SCAN+U single point, 12 runs (spin-polarised): from 8 s (28 atoms, 36 k-points, light settings) to 38 s (28 atoms, 120 k-points) on 16 vCPUs (AMD EPYC), summing to 3.8 min.", "r²SCAN+U search for the lowest filling of the orbitals, 2 runs (28 atoms, 8 k-points, spin-polarised, light settings): 26 s to 1.8 min each on 4 vCPUs (AMD EPYC).", "r²SCAN+U relaxation (28 atoms, 36 k-points, spin-polarised, 6 steps): 19 s on 16 vCPUs (AMD EPYC).", "r²SCAN+U single point with band energies, 2 runs (28 atoms, 120 k-points, spin-polarised): 29 s (bands at 8 k-points) and 51 s (bands at 72 k-points) on 16 vCPUs (AMD EPYC).", "Together these used 1.9 vCPU-hours."]}}